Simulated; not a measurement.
{"formula": "Y3Mg2VS8", "space_group": "R-3m", "property": "altermagnetism and spin splitting", "method": {"name": "r²SCAN", "program": "dft", "known_error": "Its classing of a given order agreed with a second analysis for all 137 antiferromagnets in our tests, so it is as sure as the calculated order and structure."}, "notes": ["These values belong to the calculated collinear order, which may well not be the real one, and another order would have others.", "The remaining notes are on the crystal's structure and ground state.", "r²SCAN can choose the wrong magnetic order, or give one to a crystal that really has none."], "caution": "The crystal's structure or ground state is in some doubt; see the notes after the results.", "values": {"is_altermagnet": false, "largest_spin_moment_within_a_sphere_μB": 1.79}, "structure": {"cell": {"a": 7.77, "c": 18.723}, "sites": [["Y", "9d", 0.5, 0, 0.5], ["Mg", "6c", 0, 0, 0.3749], ["V", "3a", 0, 0, 0], ["S", "6c", 0, 0, 0.2457], ["S", "18h", 0.1541, 0.8459, 0.0778]], "relaxed_in": "r²SCAN", "starting_structure": "a calculated one from the Materials Project"}, "ground_state": {"method": "r²SCAN", "program": "dft", "energy_above_hull_meV_per_atom": 58, "magnetic_order": "antiferromagnetic"}, "notes_on_the_results": {"notes": ["In the calculated order, spins are opposed in 2/3 of the V–V pairs at 7.69 Å and in 2/3 at 7.77 Å. The real crystal's pattern can be another.", "It isn't an altermagnet, since a translation takes one spin's atoms to the other's, which makes the two spins' bands the same at every k-point. None of the orders that were searched is one.", "The remaining notes are on the crystal's structure and ground state.", "In its magnetic order, a distortion strains the crystal by up to 0.3% and shifts atoms by up to 0.02 Å, which is averaged out in the structure that is given.", "Without a U, the gap in r²SCAN of a compound with moments on an open d shell can be several times too narrow."]}}